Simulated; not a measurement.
{"formula": "C8H24F6N7NiP", "space_group": "P-1", "property": "surface energy and band edges", "of": {"face": "(1 0 -1)", "terminations": ["H, with H at 0.29 Å, 2 H at 0.45 Å and H at 0.79 Å beneath it as cut", "N, with N at 0.82 Å beneath it as cut"]}, "method": {"name": "r²SCAN+rVV10 on a slab", "program": "dft"}, "notes": ["The cut isn't flat, but goes round some atoms.", "The slab's two sides differ, so its energy and stress are their means, and any pair of numbers is in the order of the terminations.", "The slab is bare and stoichiometric. A learned potential (PET-OMat) chose its cut.", "The remaining notes are on the crystal's structure and ground state.", "r²SCAN makes azides too stable beside N₂. So an azide can seem stable though the real one would release energy by giving off N₂.", "Without a U, the gap in r²SCAN+rVV10 of a compound with moments on an open d shell can be several times too narrow.", "r²SCAN+rVV10 can choose the wrong magnetic order, or give one to a crystal that really has none."], "caution": "Some of these results are doubtful; see the notes after them.", "structure": {"cell": {"a": 6.262, "b": 8.582, "c": 8.578, "alpha": 115.95, "beta": 91.28, "gamma": 109.91}, "sites": [["Ni", "1a", 0, 0, 0], ["C", "2i", 0.1098, 0.3744, 0.3381], ["C", "2i", 0.1371, 0.3829, 0.0626], ["C", "2i", 0.1651, 0.2784, 0.8741], ["C", "2i", 0.4436, 0.3586, 0.2165], ["P", "1f", 0.5, 0, 0.5], ["N", "1d", 0.5, 0, 0], ["N", "2i", 0.0232, 0.0757, 0.8008], ["N", "2i", 0.1915, 0.302, 0.1715], ["N", "2i", 0.298, 0.9407, 0.9579], ["H", "2i", 0.0437, 0.6334, 0.9379], ["H", "2i", 0.0781, 0.6734, 0.6908], ["H", "2i", 0.1405, 0.9521, 0.2517], ["H", "2i", 0.0892, 0.0005, 0.7012], ["H", "2i", 0.1156, 0.3357, 0.7941], ["H", "2i", 0.158, 0.3207, 0.4216], ["H", "2i", 0.1897, 0.5286, 0.4093], ["H", "2i", 0.2461, 0.534, 0.1226], ["H", "2i", 0.3449, 0.2953, 0.8692], ["H", "2i", 0.479, 0.2871, 0.2862], ["H", "2i", 0.5278, 0.5111, 0.3021], ["H", "2i", 0.4842, 0.6803, 0.9026], ["F", "2i", 0.2426, 0.8658, 0.4958], ["F", "2i", 0.4024, 0.1557, 0.5103], ["F", "2i", 0.4426, 0.9017, 0.2861]], "relaxed_in": "r²SCAN+rVV10", "starting_structure": "a measured one from the Crystallography Open Database", "slab": {"atoms": 282, "thickness_A": 30.7, "surface_cell": {"a": 8.58, "b": 9.11, "gamma": 72.8}}}, "values": {"mean_surface_energy_J_per_m2": null, "ionisation_energy_eV": null, "electron_affinity_eV": null}, "ground_state": {"method": "r²SCAN+rVV10", "program": "dft", "energy_above_hull_meV_per_atom": 186, "magnetic_order": "antiferromagnetic"}, "notes_on_the_results": {"notes": ["As cut, the slab has an electric field inside, from a polar cut or from charge that passes between its sides, and it wasn't relaxed. Another termination of this face needn't have one. Such a field tilts a slab's levels, and makes its energy depend on its thickness. So its figures are unreliable, and none is given as a value.", "The cut breaks 1.3 Ni–N (2.10 Å) bonds per nm², besides 2.7 H···F (2.10 Å) hydrogen bonds, for the two new faces together.", "The remaining notes are on the crystal's structure and ground state.", "Its volume ends 10% smaller than in the measured structure from which it began. The calculation leaves out thermal and zero-point expansion."], "on_the_method": {"known_error": "None applies, since it gives no value."}}, "run_times": {"this_property": ["The learned potential PET-OMat, first guess at the structure, which DFT may not use (94 atoms): 51 s on 4 vCPUs (AMD EPYC).", "The learned potential PET-OMat, screening and relaxations of candidate slabs, 8 runs: from 11 s (at most 96 atoms) to 39 min (at most 200 atoms, 8 faces) on 16 vCPUs (AMD EPYC), summing to 75 min.", "r²SCAN+rVV10 relaxation in a fixed cell, 3 runs (4 k-points, spin-polarised, cell with vacuum): from 1.8 min (188 atoms, 6 steps) to 4.2 min (188 atoms, 12 steps) on 16 vCPUs (AMD EPYC), summing to 9.3 min.", "r²SCAN+rVV10 single point, 12 runs (spin-polarised): from 18 s (94 atoms, 16 k-points) to 4.5 min (282 atoms, 9 k-points, cell with vacuum) on 16 vCPUs (AMD EPYC), summing to 21 min.", "r²SCAN+rVV10 single point, 2 runs (282 atoms, spin-polarised, cell with vacuum): 11 min (42 k-points) and 13 min (36 k-points) on 32 vCPUs (Intel Xeon).", "r²SCAN+rVV10 single point with band energies, 2 runs (spin-polarised): 17 s (94 atoms, 12 k-points, bands at 1 k-point) and 4.7 min (282 atoms, 4 k-points, bands at 14 k-points, cell with vacuum) on 16 vCPUs (AMD EPYC).", "HSE06 single point with band energies (94 atoms, 12 k-points, bands at 2 k-points, spin-polarised): 86 s on 32 vCPUs (AMD EPYC).", "HSE06 single point (188 atoms, 4 k-points, spin-polarised, cell with vacuum): 8.7 min on 16 vCPUs (AMD EPYC).", "Together these used 45 vCPU-hours.", "These runs were for 4 cuts of its faces together."]}}